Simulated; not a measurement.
{"material": "amorphous SiO₂/largely crystalline HfO₂ with an oxide layer of 50% Ce and 50% Li", "family": "dipole layers between amorphous silica and largely crystalline hafnia", "design": {"dopant": "Li", "codopant": "Ce", "share": 50}, "added_cations_1e14_per_cm2": {"Ce": 3.63, "Li": 3.63}, "method": "Learned potentials made this structure. NEP89 quenched the two films, and PET-MAD relaxed them, and then, with every mass set to 25 u, melted the middle of the stack at 5000 K, held it at 3200 K for 4.5 ps, cooled it to 1400 K in 9 ps and then to 100 K, and relaxed it. r²SCAN at 500 eV (PAW, Γ point, dipole correction) then relaxed it for up to 12 steps, towards 0.12 eV/Å. Atoms tagged 0 stayed where the potentials put them, and those tagged 2 moved as one body. The undoped stacks' and crystalline oxides' values were calculated beforehand in the DFT code, with the same PAW files. A threshold shift is the vacuum step of a blank, which is the same stack with a layer of HfO₂, less this stack's.", "check_against_measurements": "This method missed its check: for six elements, differences between mean shifts were 0.32 V off, where 0.25 was allowed and predicting no change gives 0.44. That supports a large change's direction, and not its size. The other quantities are unchecked. No measured shift was compared for Ce. No measured shift was compared for Li.", "limits": "There is no silicon channel, gate metal or fixed charge, and the layer was put at the interface by hand. The potentials have no explicit long-range electrostatics. PET-MAD's energies favour large dipoles more than r²SCAN's do, so it probably exaggerates differences between layers. The slab's free faces can set its gap. The melt's height is fixed by an assumed volume for each oxide, which the added thickness mostly repeats.", "note": "This is one small glass. Its step scatters from glass to glass by 0.6 to 1.2 V, depending on the layer, so only the mean of many is a prediction. A state's shares are as the DFT code divides it among the atoms, and another division would give other shares.", "zero_of_the_shifts": "The blank only adds HfO₂ to HfO₂, which should shift nothing, yet its vacuum step lies 0.26 ± 0.05 V from that of the stack with no layer, for an unknown cause. So the zero of these shifts is unsure by about that much, and those from the blank were mostly more negative than the measured ones.", "threshold_shift_of_all_cells_V": {"mean": -0.729, "standard_error": 0.064, "cells": 121, "mean_from_the_stack_with_no_layer": -0.467}, "r2SCAN": {"vacuum_step_hafnia_less_silica_eV": -0.146, "slab_gap_eV": 1.711, "highest_filled_state_shares": {"Si": 0.0, "O": 0.95, "Hf": 0.05, "Li": 0.0, "Ce": 0.0}, "lowest_empty_state_shares": {"Si": 0.0, "O": 0.03, "Hf": 0.0, "Li": 0.0, "Ce": 0.97}, "threshold_shift_V": -0.475, "largest_force_left_eV_per_angstrom": 0.145, "dopants": {"Ce": {"effective_coordination_number": 4.47, "oxygen_bond_angstrom": 2.185, "share_of_its_oxygens_on_Si": 0.62, "share_of_its_oxygens_on_Hf": 0.25}, "Li": {"effective_coordination_number": 3.13, "oxygen_bond_angstrom": 1.91, "share_of_its_oxygens_on_Si": 0.64, "share_of_its_oxygens_on_Hf": 0.27}}, "Si_O_Si_bridges": 42, "oxygens_on_one_Si": 12, "O_O_bonds": 0}, "structure_from_the_learned_potentials": {"cell_angstrom": [10.5, 10.5, 29.0], "elements": "Si O O Si Si O O O O Si O O O Si O Si O Si O O O O Si O Si Si Si Si O O Si O O O Si Si Si Si O O O O Si O O O Si O O O O O O O O Si O O O O O O O O O Si O Si O Si O Si O O O Hf O O Hf O Hf Hf Hf O O Hf Hf O Hf O O O Hf O Hf O O O O O Hf Hf O O Hf O Hf O O O O O O Hf Hf O O Hf O O O O O Hf O Hf O O O Hf O Hf O O O Hf Hf O O Hf O O O O O O Li O O O Ce Ce O O Li Li O Ce O Ce Li O", "tags": "011110101110101011011100011100110011010010000101001111111101111000100001212211212121211222211211112122212211112111122122121122222212211212112121111111111111111111", "positions_angstrom": [[6.169, 8.598, 8.699], [9.836, 0.369, 12.904], [9.938, 3.247, 9.655], [8.654, 0.335, 11.825], [9.338, 6.2, 14.326], [3.147, 6.063, 6.939], [9.618, 10.269, 16.165], [7.966, 6.501, 6.196], [5.348, 8.114, 9.974], [7.662, 7.844, 12.133], [9.158, 3.57, 20.036], [3.481, 0.656, 8.359], [5.651, 4.567, 16.248], [1.668, 5.991, 7.63], [6.1, 8.037, 12.506], [1.436, 3.488, 6.33], [0.311, 5.851, 13.761], [3.296, 10.342, 12.759], [7.749, 8.847, 8.89], [7.358, 0.528, 18.018], [5.092, 1.385, 10.339], [1.671, 7.111, 11.784], [9.06, 3.06, 6.676], [9.16, 4.525, 7.32], [2.323, 1.757, 8.547], [9.776, 4.088, 11.014], [4.281, 5.099, 12.589], [0.87, 6.829, 10.421], [2.502, 4.258, 5.317], [5.231, 5.897, 5.539], [8.8, 7.838, 9.631], [8.183, 4.336, 11.28], [0.892, 1.212, 9.068], [1.892, 6.64, 9.109], [4.821, 7.942, 11.484], [5.586, 5.781, 15.193], [6.396, 6.218, 6.683], [1.723, 6.512, 13.315], [6.425, 4.864, 7.62], [9.197, 1.808, 7.709], [8.57, 7.015, 13.131], [5.918, 7.503, 7.539], [6.14, 3.351, 7.044], [2.119, 2.193, 6.994], [5.834, 2.175, 8.113], [2.913, 2.742, 9.741], [3.899, 4.96, 5.967], [3.72, 9.1, 11.733], [10.445, 3.09, 5.736], [4.702, 3.563, 6.294], [6.789, 6.827, 15.495], [10.216, 3.204, 12.296], [0.06, 5.466, 10.7], [1.934, 7.753, 14.315], [4.41, 6.371, 11.578], [3.924, 2.335, 10.977], [3.22, 1.34, 12.04], [9.078, 0.82, 10.293], [7.493, 2.953, 6.161], [5.56, 9.596, 16.304], [7.826, 7.026, 10.692], [10.302, 8.092, 10.228], [8.123, 2.133, 14.924], [9.209, 6.753, 8.527], [0.376, 6.528, 6.709], [5.028, 0.92, 8.778], [8.225, 9.266, 11.635], [9.854, 1.72, 9.192], [5.696, 10.062, 8.278], [9.309, 6.097, 7.079], [1.32, 4.409, 7.69], [7.858, 7.967, 15.927], [7.403, 10.202, 21.865], [7.858, 8.4, 17.526], [2.149, 2.466, 23.631], [5.654, 3.838, 22.155], [7.447, 5.871, 18.081], [9.366, 7.295, 15.56], [3.905, 6.421, 23.258], [2.174, 8.808, 20.023], [2.153, 3.836, 22.158], [5.519, 10.124, 18.269], [9.152, 9.088, 22.158], [5.613, 1.073, 19.779], [5.656, 5.276, 23.682], [7.397, 2.069, 19.537], [0.398, 7.406, 19.559], [7.402, 7.676, 21.674], [0.405, 6.423, 23.258], [0.4, 7.675, 21.674], [9.153, 7.717, 23.631], [5.761, 8.812, 19.825], [2.078, 10.076, 18.347], [5.655, 0.026, 23.681], [2.117, 4.817, 18.461], [4.403, 3.708, 11.72], [9.168, 6.26, 19.861], [0.416, 3.524, 18.069], [2.15, 7.716, 23.633], [3.857, 5.928, 18.074], [2.152, 9.087, 22.159], [7.405, 6.423, 23.257], [3.898, 7.675, 21.675], [9.15, 1.047, 19.744], [0.403, 1.173, 23.256], [0.403, 10.2, 21.868], [0.408, 2.152, 19.56], [2.153, 3.584, 20.043], [4.384, 10.173, 13.932], [0.408, 8.759, 18.126], [0.399, 2.424, 21.672], [4.241, 6.641, 15.267], [2.137, 6.278, 19.873], [9.192, 4.781, 18.443], [7.462, 7.387, 19.495], [9.153, 0.026, 23.681], [3.896, 2.424, 21.672], [5.649, 4.827, 18.354], [0.405, 4.952, 21.868], [2.154, 0.025, 23.682], [2.157, 1.053, 19.856], [5.65, 2.468, 23.627], [2.827, 5.284, 13.291], [3.885, 7.374, 19.559], [2.156, 5.275, 23.683], [3.904, 1.174, 23.256], [9.15, 2.468, 23.627], [3.903, 4.951, 21.868], [5.651, 7.717, 23.629], [9.153, 3.838, 22.156], [0.454, 0.783, 18.069], [7.404, 1.174, 23.254], [3.902, 10.2, 21.868], [7.489, 3.388, 18.023], [3.772, 3.455, 17.994], [5.652, 9.088, 22.157], [3.868, 2.149, 19.551], [7.399, 2.427, 21.671], [5.63, 3.577, 19.968], [9.26, 10.104, 18.213], [9.154, 5.276, 23.681], [9.04, 8.815, 19.932], [7.404, 4.953, 21.866], [3.775, 8.668, 17.999], [5.672, 6.324, 19.783], [5.542, 5.076, 13.656], [0.807, 1.496, 12.553], [8.593, 4.852, 14.716], [2.018, 9.818, 16.209], [3.843, 0.729, 18.008], [3.676, 8.656, 15.628], [0.225, 9.584, 14.719], [7.395, 1.185, 12.41], [1.804, 10.325, 13.33], [7.03, 3.077, 16.215], [7.25, 5.297, 10.055], [5.55, 1.959, 15.381], [6.5, 0.418, 14.701], [7.766, 9.124, 14.791], [8.107, 3.223, 13.303], [4.352, 2.985, 16.264], [0.409, 5.968, 18.031]]}, "structure_after_r2SCAN": {"cell_angstrom": [10.5, 10.5, 29.0], "elements": "Si O O Si Si O O O O Si O O O Si O Si O Si O O O O Si O Si Si Si Si O O Si O O O Si Si Si Si O O O O Si O O O Si O O O O O O O O Si O O O O O O O O O Si O Si O Si O Si O O O Hf O O Hf O Hf Hf Hf O O Hf Hf O Hf O O O Hf O Hf O O O O O Hf Hf O O Hf O Hf O O O O O O Hf Hf O O Hf O O O O O Hf O Hf O O O Hf O Hf O O O Hf Hf O O Hf O O O O O O Li O O O Ce Ce O O Li Li O Ce O Ce Li O", "tags": "011110101110101011011100011100110011010010000101001111111101111000100001212211212121211222211211112122212211112111122122121122222212211212112121111111111111111111", "positions_angstrom": [[6.169, 8.598, 8.699], [9.888, 0.684, 12.934], [9.875, 3.241, 9.69], [8.685, 0.432, 11.868], [9.308, 6.164, 14.364], [3.147, 6.063, 6.939], [9.533, 10.354, 16.058], [7.966, 6.501, 6.196], [5.357, 8.111, 9.964], [7.69, 7.927, 12.237], [9.043, 3.684, 19.933], [3.481, 0.656, 8.359], [5.52, 4.663, 16.171], [1.668, 5.991, 7.63], [6.101, 8.106, 12.485], [1.436, 3.488, 6.33], [0.262, 5.837, 13.712], [3.272, 10.322, 12.694], [7.749, 8.847, 8.89], [7.25, 0.613, 17.951], [5.075, 1.406, 10.34], [1.649, 7.153, 11.798], [9.06, 3.06, 6.676], [9.16, 4.525, 7.32], [2.323, 1.757, 8.547], [10.067, 4.028, 11.09], [4.234, 5.125, 12.565], [0.881, 6.863, 10.412], [2.502, 4.258, 5.317], [5.231, 5.897, 5.539], [8.794, 7.82, 9.628], [8.604, 4.182, 11.784], [0.892, 1.212, 9.068], [1.892, 6.64, 9.109], [4.835, 7.947, 11.464], [5.559, 5.855, 15.097], [6.396, 6.218, 6.683], [1.681, 6.526, 13.317], [6.425, 4.864, 7.62], [9.197, 1.808, 7.709], [8.467, 6.901, 13.169], [5.918, 7.503, 7.539], [6.14, 3.351, 7.044], [2.119, 2.193, 6.994], [5.834, 2.175, 8.113], [2.912, 2.772, 9.701], [3.899, 4.96, 5.967], [3.731, 9.1, 11.688], [10.445, 3.09, 5.736], [4.702, 3.563, 6.294], [6.821, 6.818, 15.408], [10.902, 3.165, 12.158], [0.109, 5.476, 10.638], [1.851, 7.731, 14.364], [4.398, 6.386, 11.549], [3.889, 2.353, 10.957], [3.144, 1.321, 11.965], [9.091, 0.8, 10.302], [7.493, 2.953, 6.161], [5.523, 9.611, 16.231], [7.865, 7.098, 10.781], [10.3, 8.111, 10.21], [8.092, 2.092, 15.126], [9.209, 6.753, 8.527], [0.376, 6.528, 6.709], [5.028, 0.92, 8.778], [8.37, 9.329, 11.849], [9.854, 1.72, 9.192], [5.696, 10.062, 8.278], [9.309, 6.097, 7.079], [1.32, 4.409, 7.69], [7.824, 8.021, 15.838], [7.281, 10.319, 21.769], [7.817, 8.484, 17.419], [2.028, 2.583, 23.535], [5.532, 3.955, 22.06], [7.308, 5.992, 18.004], [9.355, 7.347, 15.515], [3.783, 6.538, 23.162], [2.058, 8.93, 19.921], [2.031, 3.953, 22.062], [5.394, 10.259, 18.184], [9.031, 9.205, 22.062], [5.485, 1.193, 19.682], [5.534, 5.393, 23.586], [7.28, 2.179, 19.448], [0.274, 7.524, 19.464], [7.28, 7.793, 21.578], [0.283, 6.54, 23.162], [0.278, 7.792, 21.578], [9.031, 7.834, 23.535], [5.637, 8.934, 19.715], [1.956, 10.214, 18.267], [5.533, 0.143, 23.585], [1.994, 4.951, 18.373], [4.329, 3.72, 11.716], [9.044, 6.373, 19.761], [0.294, 3.647, 17.964], [2.028, 7.833, 23.537], [3.733, 6.079, 17.97], [2.03, 9.204, 22.064], [7.283, 6.54, 23.162], [3.776, 7.792, 21.579], [9.039, 1.16, 19.659], [0.281, 1.29, 23.16], [0.281, 10.318, 21.772], [0.282, 2.282, 19.464], [2.025, 3.704, 19.944], [4.347, 10.273, 13.881], [0.305, 8.876, 18.02], [0.277, 2.542, 21.576], [4.271, 6.803, 15.113], [2.018, 6.398, 19.785], [9.062, 4.899, 18.342], [7.342, 7.496, 19.41], [9.031, 0.143, 23.586], [3.775, 2.542, 21.576], [5.516, 4.95, 18.282], [0.283, 5.069, 21.773], [2.032, 0.142, 23.586], [2.028, 1.171, 19.762], [5.529, 2.585, 23.531], [2.79, 5.31, 13.283], [3.762, 7.499, 19.467], [2.034, 5.392, 23.587], [3.782, 1.291, 23.16], [9.028, 2.585, 23.531], [3.782, 5.068, 21.772], [5.529, 7.834, 23.534], [9.032, 3.956, 22.06], [0.329, 0.91, 17.966], [7.282, 1.291, 23.158], [3.781, 10.318, 21.772], [7.365, 3.504, 17.946], [3.647, 3.592, 17.911], [5.531, 9.206, 22.061], [3.74, 2.274, 19.458], [7.277, 2.544, 21.575], [5.498, 3.694, 19.879], [9.148, 10.219, 18.137], [9.032, 5.393, 23.586], [8.931, 8.929, 19.834], [7.282, 5.07, 21.77], [3.654, 8.809, 17.898], [5.54, 6.443, 19.703], [5.508, 5.139, 13.585], [1.085, 1.356, 12.311], [8.732, 4.776, 14.887], [1.893, 9.938, 16.092], [3.711, 0.852, 17.908], [3.628, 8.753, 15.586], [0.201, 9.554, 14.729], [7.496, 1.322, 12.499], [1.769, 10.198, 13.202], [6.906, 3.198, 16.135], [7.37, 5.252, 11.039], [5.491, 1.933, 15.603], [6.457, 0.528, 14.686], [7.732, 9.142, 14.671], [9.032, 2.915, 13.634], [4.252, 3.099, 16.211], [0.286, 6.097, 17.943]]}, "run_times": ["melt and quench of 2 cells with the learned potential PET-MAD, 64 runs (162 atoms): 2,129 to 5,358 s each on 4 vCPUs (AMD EPYC, Intel Xeon).", "r²SCAN relaxation, 128 runs (162 atoms): 332 to 5,263 s each on 16 vCPUs (AMD EPYC, Intel Xeon).", "HSE06 single point, 4 runs (162 atoms): 456 to 1,578 s each on 16 vCPUs (AMD EPYC, Intel Xeon)."]}